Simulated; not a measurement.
{"formula": "LiNbO3", "space_group": "R-3", "property": "band gap's change with temperature", "method": {"name": "the non-adiabatic theory of Allen, Heine and Cardona, with r²SCAN's electrons and harmonic phonons from displaced atoms in a supercell", "program": "VASP 6.6.1, with our DFT code for the Born charges and the electronic permittivity; UPET 0.3.1 for the learned potentials; phonopy 4.13.0 to test the phonons; and our own scripts for the force constants, the longest polar waves and Fröhlich's estimate", "known_error": "In our tests on tetrahedral group IV, III–V and II–VI semiconductors, 12 slopes near 300 K were typically 12% off measurement, mostly too gentle, and 15 zero-point shifts 40% off (most against the values in Miglio et al., arXiv:2011.12765), mostly too large in size, but other crystals may err far more: in LiH the method missed nearly all of the gap's measured fall from 0 to 300 K."}, "notes": ["The phonons were calculated in one supercell, of 80 atoms and with one wave vector for its electrons, and interpolated to a mesh of 14×14×14, with a correction for longer polar waves.", "A broadening of the levels by 20 meV leaves the polar phonons' part of the slope unsure by about 20%, and usually too steep.", "Each shift, and each change of the cell, is from the static crystal, whose atoms are at rest. A band edge's shift is positive upward in energy. The edges' wave vectors are the ground state's, and a real or warm crystal may order its valleys otherwise. Excitons, spin–orbit coupling and the phonons' anharmonicity are left out.", "Fröhlich's binding, αħω, is what the field of the polar phonons alone would give a carrier at its band edge, and is only for comparison. Its mass is the square of the mean of √m over directions and over the edge's bands, a polar phonon's energy from the edge.", "A band edge's k is in the reciprocal vectors of the cell that is given.", "The remaining notes are on the crystal's structure and ground state.", "A real form can lie above another if it is made at high pressure or temperature. DFT can also misrank two forms, as r²SCAN puts rutile above anatase, and hcp Co above bcc.", "In a wide-gap oxide of Ti, V, Nb, Ta, Mo or W, the gap in r²SCAN is typically 0 to 15% below the measured edge of absorption, by our tests."], "caution": "Some of these results are doubtful; see the notes after them.", "structure": {"cell": {"a": 5.209, "c": 14.218}, "sites": [["Li", "6c", 0, 0, 0.1432], ["Nb", "6c", 0, 0, 0.3562], ["O", "18f", 0.0289, 0.3173, 0.2556]], "relaxed_in": "r²SCAN", "starting_structure": "a measured one from the Crystallography Open Database"}, "values": {"slope_at_300_K_meV_per_K": null, "zero_point_shift_meV": null, "shift_at_300_K_meV": null}, "ground_state": {"method": "r²SCAN", "program": "our DFT code", "energy_above_hull_meV_per_atom": 31, "band_gap_eV": 4.42, "magnetic_order": "none"}, "notes_on_the_results": {"notes": ["No value is given.", "In r²SCAN a phonon branch is imaginary or nearly so between the wave vectors that were calculated.", "Either the crystal is close to a distortion or the interpolation fails, and harmonic averages can't be trusted.", "The run's numbers follow all the same, and may be far off.", "At a fixed lattice, zero-point motion moves the valence edge (at a point near k = (0.54, −0.47, 0.32)) by +379 meV and the conduction edge (at a point near k = (0.02, 0.47, 0.45)) by −502, and so the gap by −882.", "At 300 K these are +446, −596 and −1043 meV.", "For comparison, the long-range field of polar phonons alone would bind a hole by 304 meV (α = 3.8, with ⟨√m⟩² = 2.2 electron masses), and an electron by 428 meV (α = 5.4, with ⟨√m⟩² = 4.4 electron masses).", "That is Fröhlich's αħω, with ε∞ = 4.2, ε₀ = 20.7 and a mean polar phonon of 80 meV.", "The phonons' mean energy is 46 meV.", "The atoms' root mean square displacements along one axis at 0 and 300 K are, in pm: Li 9.9 and 14.8; O 5.7 and 9.5; Nb 3.5 and 8.2.", "The thermal expansion is left out, since in the learned potential PET-OMAD, which relaxes the structure in place of DFT, some modes change so steeply with strain that the approximation fails by 300 K, as it does near a soft mode or in a very anharmonic crystal.", "Taken at face value it gives a mean linear coefficient of 30.1 × 10⁻⁶/K.", "Without the expansion there are no totals.", "At a fixed lattice, the gap changes by −1.025 meV/K near 300 K.", "None of these shifts is settled.", "Halving that mesh moves the shifts at 0 and 300 K by 13 and 21 meV, and the slope by 0.05 meV/K.", "The valence edge's shift was taken 0.12 Å⁻¹ from it, at the nearest point that the sums' meshes hold, which makes it less sure.", "The conduction edge's shift was taken 0.08 Å⁻¹ from it, at the nearest point that the sums' meshes hold, which makes it less sure.", "Some phonons come out imaginary or next to zero from the interpolation, and the imaginary ones are left out.", "A second run, in a wider supercell, could outlast the 20 hours that a run is given here.", "In VASP's runs for the vibrations, the gap between the wave vectors of the ground state's edges is 4.41 eV before any shift.", "The remaining notes are on the crystal's structure and ground state.", "The crystal lies 31 meV per atom above another structure of this formula, a measured one (COD 2101175) in space group R3c."]}, "run_times": {"this_property": ["Our DFT code, r²SCAN single point (10 atoms, 98 k-points): 5 s on 4 vCPUs (AMD EPYC).", "Our DFT code, r²SCAN DFPT permittivity and Born charges with their ground state (10 atoms, 98 k-points, further k-points of its own for the field's response): 5 s on 16 vCPUs (AMD EPYC).", "The learned potential PET-OMAD, relaxation, and quasi-harmonic phonons in supercells (10-atom unit cell): 69 s on 4 vCPUs (AMD EPYC).", "Our DFT code, r²SCAN single point with band energies, 2 runs (10 atoms, 98 k-points, bands at 1 k-point): 4 to 5 s each on 4 vCPUs (AMD EPYC)."]}}